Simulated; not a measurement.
{"film": "amorphous In–Ga–Zn oxide (In:Ga:Zn = 2:3:1)", "defect": "one added F", "series": "Added F atoms in amorphous In–Ga–Zn oxide (In:Ga:Zn = 2:3:1), from site to site", "method": "Plane-wave PAW DFT in our DFT code, at the one k-point (¼, ¼, ¼) and at the film's own fixed lattice. r²SCAN found the structures, with the middle of a smooth cutoff at 330 eV in the searches and then at 540 eV. HSE06, DD-PBE0 and HISS are single points at those structures, at 510 eV. DD-PBE0 has 1/ε∞ = 0.282 of exact exchange, by the film's calculated ε∞, and HISS is a double range-separated hybrid. An even number of electrons was relaxed without spin, and then tested for a lower magnetic state in r²SCAN, but not in the hybrids. \"HSE06, relaxed\" is no single point, but has each structure converged again in HSE06. At each charge DFT relaxed starting structures about the site. Where a first round of those gave a form of the wanted sort, with an even number of electrons, a learned potential proposed more. The lowest form of that sort was taken, which needn't be the lowest in the cell. Where hops were searched, it then settled, step by step, into any lower minimum that it reaches with its charge kept, either over less than 0.2 eV or, if that minimum is no hop away, by a way no higher than its lowest hop. The film wasn't annealed about it. Only the ion F⁻ was searched, between the film's atoms or in the place of an O that it pushes out. The first starts lay within about 3.5 Å of the chosen O, and were followed wherever they relaxed to. A formation energy has the Fermi level at the same method's conduction edge, counts F from ½F₂ at rest, and has Kumagai and Oba's correction for a charge's images. The edges are from a 2×2×2 mesh through Γ. Electrons that spread over more than a quarter of the atoms are the band's, and give no value. Atoms' charges and spins, lengths and harmonic wavenumbers are r²SCAN's, the last with all but the defect's own atoms held. A free energy adds the ideal gases, those atoms' modes and an O₂'s spin states, less the chosen O's three modes for each O of the film that those atoms include or replace, and no other change in the film's vibrations or edges. To see whether the glass itself had relaxed, each of r²SCAN's forms was undone and relaxed, which can miss a gain. A form one hop away wasn't, and may include one. It's the end of a hop that was recorded, and others may end lower. In, Ga and Zn count as bonded to O, F or N within 2.65, 2.35 and 2.5 Å, and to Cl within 0.35 more. Two anions are bonded within 2.1 Å, or 2.3 with Cl. A metal's count of O leaves out an added O₂. Its bond to O is broken or made if it passes that length by 0.15 Å on both sides. Coordinates are in Å from the middle of the defect's anions, or from the O that has most of a lone hole, as are a form's distances to the chosen site and to other forms. The film's change leaves out any atom that is added or taken out, with its bonds.", "film's_making": "The film is modelled by 8 cubic, periodic and stoichiometric cells of 174 atoms, with no surface and no hydrogen of their own. A learned potential cooled each from a melt, at 10 K/ps from 1,900 to 700 K, at no pressure. r²SCAN relaxed the cells to zero pressure, though a cube keeps a shear stress of about 1 GPa, and aged them: it put a vacancy (neutral, and +2) or a proton at each O, or a hydride beside each metal atom, relaxed, undid that and relaxed again, and kept any form that was over 0.04 eV lower with no O–O or metal–metal bond. A wider search can still find lower ones. A sputtered or ALD film isn't made so, and its structure may differ.", "known_errors": "At 30 sites of ten such defects in three compositions, r²SCAN's search was repeated with up to twice the starts and other random shakes. Of their 55 forms, 51 kept their energy within 0.05 eV. The other four differed by 0.3 to 0.5 eV (20 to 35% of r²SCAN's mean gap), two each way, so a search can miss a lower form. In cells four times as large, relaxed again in r²SCAN at the lower cutoff and with no new search, 55 formation energies moved by 0.13 eV, and 39 levels by 0.12 (root mean squares; both about 9% of that gap). Those of charged added O, of two holes and of two trapped electrons moved by up to 0.5. At the same structures, 16 r²SCAN levels differed in VASP by 0.04 eV, and 47 formation energies by 0.08 (root mean squares; 3 and 6% of that gap).", "lab_check": "No energy or level of this defect in an amorphous film was compared with a measurement, so those and their trends with composition are unchecked. In crystals, the enthalpies of making ZnF₂ and GaF₃ from their metals' oxides and F₂, with O₂ given off, were compared with measured ones, at 298 K and with r²SCAN's harmonic modes. HSE06's were 2.5% off (0.05 eV for each F; a root mean square), within our bar of 0.2 eV, r²SCAN's and DD-PBE0's 3%, and HISS's 6%. HSE06's gap of amorphous InGaZnO₄ is 21% under measured ones, and DD-PBE0's and HISS's are 8 to 9% over.", "cell": {"atoms": "In24 Ga36 Zn12 O102", "side_Å": 13.04, "film's_density_g/cm³": 5.81}, "site": "cell 4, site 168, an O that was chosen at random, apart from its cell's others", "cell's_gap_eV": {"r²SCAN": 1.7, "HSE06": 2.83, "DD-PBE0": 3.84, "HISS": 3.78, "HSE06, relaxed": 2.9}, "calculated_static_permittivity_in_the_correction": 12.9, "charges": [{"charge": "−1", "starting_structures": "45", "it_is": "a fluoride ion", "its_anions": [{"atom": "F", "its_metals_(and_how_many_O_each_has)": "In at 2.22 Å (5 O), In at 2.29 Å (4 O)", "Bader_charge_e": -0.82}], "from_the_chosen_site_Å": 2.59, "film's_change": {"furthest_move": "O by 0.79 Å", "move_over_0.5_Å": "1 O"}, "atoms_within_3.5_Å_xyz": "F 0.00 0.00 0.00; In -0.93 -0.34 1.99; In 0.19 2.08 -0.94; Ga -1.83 -0.47 -1.56; O -2.51 -0.82 0.23; O -1.44 1.30 -1.90; O 1.00 0.50 2.50; O 2.20 1.68 -0.48; O -0.71 -1.59 -2.40; O -0.11 -2.29 1.97; In 1.75 -2.27 1.09; Ga 2.84 0.11 -1.23; O -1.93 1.45 2.13; O 3.05 -1.32 -0.12; O 0.36 3.30 0.71; O 1.98 -0.04 -2.82; In 2.00 2.27 1.69", "its_own_atoms'_wavenumbers_cm⁻¹": [322, 240, 200], "formation_energy_eV": {"r²SCAN": -3.69, "HSE06": -3.56, "DD-PBE0": -4.03, "HISS": -4.16, "HSE06, relaxed": -3.6}, "of_which_the_images'_correction_in_r²SCAN_eV": 0.09, "to_add_for_a_free_energy_eV": {"against": "1 bar of F₂", "100 °C": 0.31, "250 °C": 0.43}}], "note_on_the_runs": "A run of rough relaxations has up to four, with the time of all and the steps of the longest.", "run_times": ["rough r²SCAN relaxations of a search, in our DFT code, 13 runs (174 to 175 atoms): 63 to 907 s each on 4 vCPUs (AMD EPYC, Intel Xeon).", "relaxations with a learned potential, and not DFT (175 atoms): 7 s on one shared H100.", "r²SCAN relaxation and single point, in our DFT code (175 atoms): 171 s on 8 vCPUs (AMD EPYC).", "single points in HSE06, DD-PBE0, HISS, with the search for lower states, in our DFT code (175 atoms): 48 s on one H100.", "HSE06 relaxation and single point, in our DFT code (175 atoms): 34 s on one H100.", "r²SCAN force constants by finite differences, in our DFT code, 2 runs (174 to 175 atoms): 180 to 239 s each on 8 vCPUs (AMD EPYC).", "the molecule F₂ in each method, with its modes, in our DFT code (2 atoms): 118 s on 8 vCPUs (AMD EPYC).", "rough r²SCAN relaxations of a search, in our DFT code (174 atoms): 9 s on one H200.", "r²SCAN relaxation and single point, in our DFT code (174 atoms): 19 s on one H200.", "single points in HSE06, DD-PBE0, HISS, with the search for lower states, in our DFT code (174 atoms): 41 s on one H200.", "HSE06 relaxation and single point, in our DFT code (174 atoms): 30 s on one H200.", "single points in r²SCAN, HSE06, DD-PBE0, HISS, with the search for lower states, in our DFT code (174 atoms): 136 s on one H200.", "single points in HSE06, with the search for lower states, in our DFT code (174 atoms): 39 s on one H200."]}